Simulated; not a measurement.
{"formula": "La2O2Te", "space_group": "I4/mmm", "property": "the band gap in LAK, TASK, mTASK or HLE17, semilocal stand-ins for a hybrid", "method": {"name": "a meta-GGA made for gaps, starting from the crystal as relaxed in r²SCAN", "program": "VASP 6.6.1", "settings": {"functional": "TASK"}, "run_in": "TASK", "in_general": "Each meta-GGA is self-consistent on the ground state's structure and magnetic order, without spin–orbit coupling. Against measured gaps, our mean signed errors for s–p semiconductors and for insulators over 4.5 eV were: TASK +0.1 and −0.5 eV, mTASK +0.4 and +0.5, LAK −0.2 and −2.4, HLE17 −0.3 and −1.7, and r²SCAN −0.6 and −2.5. All were low for oxides with empty d shells, and TASK averaged −0.7 in oxides and fluorides. VASP gives the levels, and our own scripts find the band edges. Any check in GPAW calls Libxc through a wrapper of our own for LAK and HLE17, and makes some of its PAW files afresh."}, "structure": {"cell": {"a": 4.131, "c": 13.159}, "sites": [["La", "4e", 0, 0, 0.3409], ["O", "4d", 0, 0.5, 0.25], ["Te", "2a", 0, 0, 0]], "relaxed_in": "r²SCAN", "starting_structure": "a measured one from the Crystallography Open Database"}, "values": {"band_gap_in_TASK_in_eV": 3.21, "excess_of_the_least_direct_gap_over_the_band_gap_in_TASK_in_eV": 0.12}, "notes_on_the_results": {"notes": ["Band gap in TASK, by VASP, on the structure that r²SCAN gave: 3.21 eV, indirect, from a point near k = (0.32, 0, 0) to the zone-boundary point k = (0, 0, 1). The least direct gap is 3.33 eV, at Γ. Here k is in the reciprocal axes of the conventional cell.", "Band gap in r²SCAN itself, by our DFT code in the ground state: 2.46 eV, indirect, from a point near k = (0.3, 0, 0) to the zone-boundary point k = (0, 0, 1)."]}, "run_times": {"this_calculation": ["VASP, TASK ground state and band-edge search (5 atoms, 100 k-points): 1.9 min on 16 vCPUs (Intel Xeon)."]}}